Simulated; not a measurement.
{"formula": "Y2ZrP3", "space_group": "I4/mmm", "property": "optical response and colour of a metal", "method": {"name": "r²SCAN", "program": "dft", "known_error": "In our tests on 21 metals, its reflectance near 633 nm missed the measured one by 4 percentage points in the median, but by 19 to 28 in copper, TiN and AuAl₂, and in an earlier test by 38 in VN."}, "notes": ["The spectrum is that of independent particles, without local fields or spin–orbit coupling. The free electrons' damping isn't calculated, but taken as 0.1 eV. The transitions between bands are smeared by 0.1 eV, and their lifetimes, which would smooth peaks and dips, are left out.", "A reflectance is a flat surface's at normal incidence, and the colour is that of its mirror reflection in daylight. They and ε are means over polarisations. The film is free-standing and has that mean ε, and the sunlight is AM1.5G. The sphere is far smaller than the wavelength, and a value for a range is a mean over photon energy.", "The lowest plasmon is taken as the first energy at which ε₁ rises through zero with an ε₂ under 2, or under 5 if that zero is sharp. The strongest peak of energy loss can lie far higher. Over 8 eV ε₁ often grazes zero, so the plasmon can be many eV wide, and another zero could have counted. Its energy hasn't been tested against measurement."], "structure": {"cell": {"a": 3.92, "c": 16.563}, "sites": [["Y", "4e", 0, 0, 0.3335], ["Zr", "2a", 0, 0, 0], ["P", "2b", 0, 0, 0.5], ["P", "4e", 0, 0, 0.1615]], "relaxed_in": "r²SCAN", "starting_structure": "a calculated one from the Alexandria database"}, "values": {"unscreened_plasma_energy_of_free_electrons_eV": 4.39, "polarisation_of_plasmon_and_onset": "none, as they are those of the mean ε", "lowest_plasmon_eV": 17.13, "interband_onset_eV": null, "reflectance_percent": {"450 nm": 37, "550 nm": 35, "633 nm": 32, "650 nm": 32}, "permittivity_at_633_nm": {"ε1": 7.0, "ε2": 8.0}, "interband_ε2": {"0.5 eV": 5.1, "0.75 eV": 2.8, "1 eV": 3.9, "1.25 eV": 6.2, "1.5 eV": 7.2, "2 eV": 7.8, "3 eV": 11, "5 eV": 8.2}, "colour_CIELAB": {"L*": 65, "a*": -2, "b*": -4, "C*": 4}, "sunlight_absorbed_by_an_opaque_piece_percent": 59, "daylight_through_a_10_nm_film_percent": 42, "width_of_hyperbolic_range_eV": 0.0, "absorption_of_a_small_sphere_in_water_um2_per_um3": {"400 to 700 nm": 12, "700 to 1350 nm": 12}, "mean_interband_ε2_from_800_to_2500_nm": 5.0}, "ground_state": {"method": "r²SCAN", "program": "dft", "energy_above_hull_meV_per_atom": 41, "magnetic_order": "none"}, "notes_on_the_results": {"notes": ["The free electrons' plasma energy is 4.39 eV (4.3 across c and 4.5 along c). The mean ε₁ first rises through zero at 1.12 eV, but with an ε₂ of 6.8 that is too damped to count as a plasmon. The lowest zero that is sharp, or has little loss, is the plasmon at 17.13 eV.", "Up to 8 eV, the mean ε₂ of the transitions between bands has a local peak of 12 at 3.1 eV. It is already over 1 at 0.3 eV, the lowest energy that is looked at, so no onset is given. A clear window, in which it stays under 1 just above the plasmon, is looked for only where the plasmon lies under 5 eV.", "Between 0.5 and 5 eV, a small sphere of it in water absorbs with its most prominent peak at 1.00 eV, where its cross-section for each volume is 18 μm² per μm³ and ε is −3.5 + 5.6i for the polarisation that absorbs most. By 5 eV that cross-section has risen further, to 48. The sphere's plasmon needs ε₁ near −3.5 and a small ε₂.", "From 6.12 eV to 6.59 eV, ε₁ is negative for one polarisation and positive for another, and that is the widest of several such stretches. But to count as hyperbolic it has to be larger in size than ε₂ in both, and no such range is 0.05 eV wide. Within that stretch it comes nearest at 6.28 eV, where ε is −0.55 + 7.4i across c and 1.2 + 7.4i along c."]}, "run_times": {"this_property": ["r²SCAN single point with independent-particle optics (6 atoms, 512 k-points, 78 bands, k·p interpolation between the k-points): 53 s on 4 vCPUs (AMD EPYC)."]}}